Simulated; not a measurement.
{"formula": "KNbO3", "space_group": "Amm2", "property": "surface energy and band edges", "of": {"face": "(0 1 1)", "terminations": ["2 O, with Nb at 0.14 Å beneath it as cut", "K, with O at 0.10 Å beneath it as cut"]}, "method": {"name": "r²SCAN on a slab", "program": "dft"}, "notes": ["The cut breaks 24.9 K–O (2.74 to 2.86 Å) and 6.2 Nb–O (2.19 Å) bonds per nm², for the two new faces together.", "The slab's two sides differ, so its energy and stress are their means, and any pair of numbers is in the order of the terminations.", "The slab is bare and stoichiometric. A learned potential (PET-OMat) chose its cut.", "The remaining notes are on the crystal's structure and ground state.", "The gap in r²SCAN is typically 20 to 30% too narrow, by our tests."], "caution": "Some of these results are doubtful; see the notes after them.", "values": {"mean_surface_energy_J_per_m2": null, "ionisation_energy_eV": null, "electron_affinity_eV": null}, "structure": {"cell": {"a": 3.966, "b": 5.716, "c": 5.742}, "sites": [["K", "2a", 0, 0, 0], ["Nb", "2b", 0.5, 0, 0.4854], ["O", "2a", 0, 0, 0.5226], ["O", "4e", 0.5, 0.2463, 0.2703]], "relaxed_in": "r²SCAN", "starting_structure": "a measured one from the Crystallography Open Database", "slab": {"atoms": 30, "thickness_A": 24.3, "surface_cell": {"a": 3.97, "b": 4.05, "gamma": 90.0}}}, "ground_state": {"method": "r²SCAN", "program": "dft", "energy_above_hull_meV_per_atom": 0, "magnetic_order": "none"}, "notes_on_the_results": {"notes": ["As cut, the slab has an electric field inside, from a polar cut or from charge that passes between its sides, and it wasn't relaxed. Another termination of this face needn't have one. Such a field tilts a slab's levels, and makes its energy depend on its thickness. So its figures are unreliable, and none is given as a value."], "on_the_method": {"known_error": "None applies, since it gives no value."}}, "run_times": {"this_property": ["The learned potential PET-OMat, first guess at the structure, which DFT may not use (5 atoms): 15 s on 4 vCPUs (AMD EPYC).", "The learned potential PET-OMat, screening and relaxations of candidate slabs, 4 runs (at most 128 atoms): from 42 s (1 face) to 2.3 min (12 faces) on 16 vCPUs (Intel Xeon), summing to 4.5 min.", "r²SCAN single point, 5 runs (cell with vacuum): from 14 s (30 atoms, 30 k-points) to 61 s (30 atoms, 196 k-points) on 16 vCPUs (AMD EPYC), summing to 2.5 min.", "r²SCAN single point, 9 runs: from 5 s (5 atoms, 180 k-points) to 36 s (35 atoms, 24 k-points, cell with vacuum) on 4 vCPUs, summing to 2.8 min.", "r²SCAN relaxation in a fixed cell, 3 runs (cell with vacuum): from 17 s (35 atoms, 15 k-points, 7 steps) to 30 s (60 atoms, 8 k-points, 8 steps) on 16 vCPUs, summing to 68 s.", "r²SCAN relaxation in a fixed cell (25 atoms, 15 k-points, cell with vacuum, 7 steps): 28 s on 4 vCPUs (AMD EPYC 9R45).", "r²SCAN single point with band energies, 2 runs (cell with vacuum): 35 s (35 atoms, 24 k-points, bands at 33 k-points) and 84 s (60 atoms, 15 k-points, bands at 35 k-points) on 16 vCPUs (AMD EPYC).", "r²SCAN single point with band energies, 2 runs (5 atoms, bands at 1 k-point): 5 s (128 k-points) and 5 s (108 k-points) on 4 vCPUs (AMD EPYC).", "HSE06 single point with band energies (5 atoms, 128 k-points, bands at 2 k-points): 7 s on 16 vCPUs (AMD EPYC).", "HSE06 single point, 2 runs (cell with vacuum): 30 s (25 atoms, 12 k-points) and 54 s (40 atoms, 6 k-points) on 16 vCPUs (AMD EPYC).", "Together these used 3.3 vCPU-hours.", "These runs were for 4 cuts of its faces together."]}}